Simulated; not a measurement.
{"formula": "C4H5CdN2O4P", "space_group": "P2_1/c", "property": "refractive index and optical absorption", "method": {"name": "r²SCAN+rVV10 by independent particles, moved to HSE06's gap, without excitons, local fields, phonons or spin–orbit coupling", "program": "dft", "known_error": "In our tests on 54 crystals with direct gaps over 1.2 eV, it missed the refractive index measured below the gap by 3% on average, while Abbe numbers were about a quarter too high, and absorption near the edge was often only half the measured."}, "notes": ["Local fields would lower the index and the absorption most for light polarised perpendicular to its layers. In our tests on four layered semiconductors, that index less the one within the layers was 0.2 to 0.6 too high, so a large birefringence may be half the real one, and a small one many times too small or of the wrong sign.", "The onsets share the error of HSE06's gap. In our tests on 150 semiconductors to which it gave 1 to 4 eV, HSE06 missed the measured gap by 0.3 eV on average, and was up to about 1 eV too narrow in ionic ones.", "Coordinates of k are in the reciprocal axes of the conventional cell.", "The remaining notes are on the crystal's structure and ground state.", "The gap in r²SCAN+rVV10 is typically 20 to 30% too narrow, by our tests."], "values": {"refractive_index_at_long_wavelengths": 1.72, "electronic_permittivity": 2.96, "refractive_index_at_589_nm": 1.75, "refractive_index_at_589_nm_by_polarisation": {"along c": 1.68, "along b": 1.75, "along a": 1.82}, "birefringence_at_long_wavelengths": 0.121, "birefringence_at_589_nm": 0.136, "abbe_number": 30, "onset_of_direct_absorption_at_1_per_μm_eV": 4.18, "onset_above_band_gap_eV": 0.18, "onset_of_direct_absorption_at_10_per_μm_eV": 4.91, "direct_absorption_at_589_nm_per_μm": 0, "efficiency_of_an_ideal_solar_cell_0.5_μm_thick_by_direct_absorption_percent": 0.0}, "structure": {"cell": {"a": 12.379, "b": 5.455, "c": 10.721, "beta": 93.21}, "sites": [["Cd", "4e", 0.1088, 0.0939, 0.2197], ["C", "4e", 0.2689, 0.7308, 0.3799], ["C", "4e", 0.3669, 0.0276, 0.2842], ["C", "4e", 0.3656, 0.6388, 0.4352], ["C", "4e", 0.4611, 0.5608, 0.8439], ["P", "4e", 0.137, 0.6052, 0.4158], ["O", "4e", 0.0564, 0.7427, 0.3276], ["O", "4e", 0.1266, 0.6605, 0.5534], ["O", "4e", 0.1408, 0.1686, 0.8906], ["O", "4e", 0.2037, 0.118, 0.6065], ["N", "4e", 0.2718, 0.577, 0.8028], ["N", "4e", 0.4611, 0.7423, 0.418], ["H", "4e", 0.1724, 0.5481, 0.1026], ["H", "4e", 0.1849, 0.1837, 0.5219], ["H", "4e", 0.3666, 0.0223, 0.9948], ["H", "4e", 0.3656, 0.1831, 0.2213], ["H", "4e", 0.4615, 0.5278, 0.1679]], "relaxed_in": "r²SCAN+rVV10", "starting_structure": "a measured one from the Crystallography Open Database"}, "ground_state": {"method": "r²SCAN+rVV10", "program": "dft", "energy_above_hull_meV_per_atom": 209, "magnetic_order": "none"}, "notes_on_the_results": {"notes": ["Every transition is moved up by 1.17 eV, which makes the least direct gap 4.02 eV, as in HSE06. The band gap in HSE06 is 4.00 eV, and without phonons nothing is absorbed between the two.", "The transition across r²SCAN+rVV10's least direct gap, at the zone-boundary point k = (0.5, 0, 0), is weak: its Kane energy 2|p|²/m is 0.07 eV, as a mean over polarisations. The first transition at that point whose mean Kane energy is 1 eV or more lies 1.95 eV higher.", "Some polarisation reaches 1 per μm at 4.03 eV, and at 4.33 eV all of them do, a spread of 0.30 eV. The first polarisation lies at 5° from c and the last at 6° from a, 75° apart.", "Up to 11 eV, the mean ε₂, smoothed by 0.1 eV, has peaks of 2.5 at 5.1 eV, 2.3 at 6.0 eV, 2.5 at 7.3 eV and 2.1 at 8.2 eV."]}, "run_times": {"this_property": ["HSE06 single point with band energies (68 atoms, 18 k-points, bands at 6 k-points): 48 s on 32 vCPUs (AMD EPYC).", "r²SCAN+rVV10 single point with independent-particle optics (68 atoms, 24 k-points, 12-point k-mesh for the optics, 330 bands, k·p interpolation between the k-points): 54 s on 16 vCPUs (AMD EPYC).", "r²SCAN+rVV10 single point with independent-particle optics (68 atoms, 24 k-points, 1 k-point for the optics, 97 empty bands): 40 s on 16 vCPUs (AMD EPYC).", "Together these used 51 vCPU-minutes."]}}